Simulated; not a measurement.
{"formula": "Ba3SnAs3", "space_group": "Pnma", "property": "Mössbauer parameters", "of": {"nucleus": "119Sn"}, "method": {"name": "r²SCAN+rVV10", "program": "dft", "known_error": "In our tests its isomer shifts missed 27 measured ones by 0.12 mm/s on average, and its splittings were typically a quarter off, and too large for tin(II)."}, "notes": ["The parameters are for atoms at rest. Velocities are for the γ ray of 23.87 keV. The splitting has the sign of eQVzz, for the excited level's tabulated quadrupole moment Q of −132 mb (Stone, IAEA, INDC(NDS)-0833, 2021).", "The isomer shift is against CaSnO₃ or SnO₂, from the density at the nucleus by a straight line that is fitted to the measured shifts of 27 sites. How well it ranks similar crystals hasn't been tested.", "Spin–orbit coupling is left out, which can move the gradients at and beside Sn. In our tests it moved some heavy elements' by next to nothing, and Bi's in Bi₂Se₃ by over half."], "caution": "The crystal's structure or ground state is in some doubt; see the notes after the results.", "structure": {"cell": {"a": 13.445, "b": 4.976, "c": 14.046}, "sites": [["Ba", "4c", 0.0763, 0.25, 0.1081], ["Ba", "4c", 0.2815, 0.25, 0.2953], ["Ba", "4c", 0.3597, 0.25, 0.9923], ["Sn", "4c", 0.0499, 0.25, 0.6933], ["As", "4c", 0.0301, 0.25, 0.3437], ["As", "4c", 0.0911, 0.25, 0.8809], ["As", "4c", 0.2385, 0.25, 0.6215]], "relaxed_in": "r²SCAN+rVV10", "starting_structure": "a calculated one from the Alexandria database"}, "values": {"sites": {"Sn": {"isomer_shift_mm_per_s": 2.2, "quadrupole_splitting_mm_per_s": 0.77, "Vzz_1e21_V_per_m2": -9.12, "asymmetry": 0.33, "Vzz_axis": "at 43° to its shortest bond (to As)"}}}, "ground_state": {"method": "r²SCAN+rVV10", "program": "dft", "energy_above_hull_meV_per_atom": 24, "magnetic_order": "none"}, "notes_on_the_results": {"notes": ["By Löwdin's projections, Sn's valence shell holds 1.39 s and 2.30 p electrons, of which the p orbital along the axis of Vzz holds 0.84 electrons, and the two across it 0.73 each on average. These counts move charge from anions to cations, so they compare only between sites with like neighbours, and to about 0.03 electron. In our tests an imbalance of under 0.2 electron followed the gradient poorly. In a few test crystals an s electron was worth about +3.6 mm/s of shift, and a p electron −0.4.", "The remaining notes are on the crystal's structure and ground state.", "The crystal lies 24 meV per atom above another structure of this formula, one built by analogy in space group P2_1/c."]}, "run_times": {"this_property": ["r²SCAN+rVV10 single point with electric field gradients, 2 runs (28 atoms): 52 s (108 k-points) and 74 s (81 k-points) on 16 vCPUs (Intel Xeon).", "r²SCAN+rVV10 single point (28 atoms, 96 k-points): 2.9 min on 16 vCPUs (Intel Xeon).", "Together these used 80 vCPU-minutes."]}}